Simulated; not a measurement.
{"formula": "BaNi", "space_group": "P6_3/mmc", "property": "optical response and colour of a metal", "method": {"name": "r²SCAN+rVV10", "program": "dft", "known_error": "In our tests on 21 metals, its reflectance near 633 nm missed the measured one by 4 percentage points in the median, but by 19 to 28 in copper, TiN and AuAl₂, and in an earlier test by 38 in VN."}, "notes": ["The spectrum is that of independent particles, without local fields or spin–orbit coupling. The free electrons' damping isn't calculated, but taken as 0.1 eV. The transitions between bands are smeared by 0.1 eV, and their lifetimes, which would smooth peaks and dips, are left out.", "A reflectance is a flat surface's at normal incidence, and the colour is that of its mirror reflection in daylight. They and ε are means over polarisations. The film is free-standing and has that mean ε, and the sunlight is AM1.5G. The sphere is far smaller than the wavelength, and a value for a range is a mean over photon energy. The dip is the lowest clear local minimum from 390 to 750 nm, and its place is only rough.", "These are the figures of the magnetic order that is given, and can change much with that order. The plasma energy and colour can be far off if the moments are false. Local fields would change ε most for light polarised perpendicular to its layers.", "The lowest plasmon is taken as the first energy at which ε₁ rises through zero with an ε₂ under 2, or under 5 if that zero is sharp. The strongest peak of energy loss can lie far higher."], "caution": "The crystal's structure or ground state is in some doubt; see the notes after the results.", "structure": {"cell": {"a": 4.182, "c": 16.855}, "sites": [["Ba", "4f", "1/3", "2/3", 0.6276], ["Ni", "2b", 0, 0, 0.25], ["Ni", "2c", "1/3", "2/3", 0.25]], "relaxed_in": "r²SCAN+rVV10", "starting_structure": "a calculated one from the Open Quantum Materials Database"}, "values": {"unscreened_plasma_energy_of_free_electrons_eV": 2.22, "least_unscreened_plasma_energy_over_polarisations_eV": 1.76, "polarisation_of_plasmon_and_onset": "across c", "lowest_plasmon_eV": 6.66, "interband_onset_eV": null, "reflectance_percent": {"450 nm": 44, "550 nm": 46, "633 nm": 43, "650 nm": 42}, "permittivity_at_633_nm": {"ε1": 3.4, "ε2": 13}, "dip_in_reflectance": {"wavelength_nm": 660, "reflectance_percent": 42}, "interband_ε2": {"0.5 eV": 39, "0.75 eV": 23, "1 eV": 19, "1.25 eV": 16, "1.5 eV": 14, "2 eV": 14, "3 eV": 10, "5 eV": 3.0}, "colour_CIELAB": {"L*": 73, "a*": -2, "b*": 0, "C*": 2}, "sunlight_absorbed_by_an_opaque_piece_percent": 52, "daylight_through_a_10_nm_film_percent": 32, "width_of_hyperbolic_range_eV": 0.0, "absorption_of_a_small_sphere_in_water_um2_per_um3": {"400 to 700 nm": 19, "700 to 1350 nm": 8.5}, "mean_interband_ε2_from_800_to_2500_nm": 21}, "ground_state": {"method": "r²SCAN+rVV10", "program": "dft", "energy_above_hull_meV_per_atom": 39, "magnetic_order": "antiferromagnetic", "kind_of_order_is_decided_in_this_method": false}, "notes_on_the_results": {"notes": ["The free electrons' plasma energy is 2.22 eV (2.4 across c and 1.8 along c). The plasmon is given for light polarised across c, where the crystal conducts best. That polarisation's ε₁ first rises through zero at 0.39 eV, but with an ε₂ of 37 that is too damped to count as a plasmon. The lowest zero that is sharp, or has little loss, is the plasmon at 6.66 eV. By axis, the lowest plasmons are: 6.66 eV (a zero at 0.39 eV is too damped) across c and 7.58 eV (a zero at 0.10 eV is too damped) along c.", "For light polarised across c, the ε₂ of the transitions between bands is already over 1 at 0.3 eV, the lowest energy that is looked at, so no onset is given. A clear window, in which it stays under 1 just above the plasmon, is looked for only where the plasmon lies under 5 eV.", "At 633 nm, depending on the polarisation, it reflects 45% across c and 39% along c, a contrast of 6 points.", "Between 0.5 and 5 eV, a small sphere of it in water absorbs with its most prominent peak at 4.68 eV, where its cross-section for each volume is 130 μm² per μm³ and ε is −2.1 + 2.5i for the polarisation that absorbs most. The sphere's plasmon needs ε₁ near −3.5 and a small ε₂.", "From 2.26 eV to 3.58 eV, ε₁ is negative for one polarisation and positive for another, and that is the widest of several such stretches. But to count as hyperbolic it has to be larger in size than ε₂ in both, and no such range is 0.05 eV wide. Within that stretch it comes nearest at 2.88 eV, where ε is −3.8 + 13i across c and 2.4 + 8.7i along c.", "The remaining notes are on the crystal's structure and ground state.", "The magnetic order is undecided, since the lowest states are too close to rank with confidence. DFT often gives a metal weak moments that the real one lacks, so this one's may not be real."]}, "run_times": {"this_property": ["r²SCAN+rVV10 single point with independent-particle optics (8 atoms, 432 k-points, 166 bands, k·p interpolation between the k-points, spin-polarised): 80 s on 16 vCPUs (AMD EPYC)."]}}